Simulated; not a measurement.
{"formula": "MnIrSi", "space_group": "Pnma", "property": "Bader charges", "method": {"name": "r²SCAN, with Bader's analysis of the density", "program": "our DFT code", "known_error": "In our tests on over 100 crystals, our DFT code's and VASP's mean charges of an element differed by 0.01 e in the median, and by about 0.3 e at most, in perchlorates, where our DFT code's match a calculation with all the electrons."}, "notes": ["A Bader charge is not an oxidation state: in a salt it's usually smaller, and in an alloy it also counts how the atoms share the space.", "Our own script averages the atoms' charges, and gives any maximum of the density on a bond between two like atoms of a non-metal or metalloid to those atoms.", "Electrons between the atoms, as in an electride, count as an atom's unless the density has a maximum there.", "The values leave out spin–orbit coupling.", "The remaining notes are on the crystal's structure and ground state.", "r²SCAN can give a metal moments that are too large, or that the real one lacks, and can choose the wrong order.", "r²SCAN's large moments on Mn made several metals' volumes over 5% too large in our tests."], "caution": "The crystal's structure or ground state is in some doubt; see the notes after the results.", "values": {"mean_charges_e": {"Mn": 0.93, "Ir": -2.05, "Si": 1.12}, "mean_basin_volumes_Å3": {"Mn": 11.0, "Ir": 21.9, "Si": 9.8}}, "structure": {"cell": {"a": 6.248, "b": 3.836, "c": 7.12}, "sites": [["Mn", "4c", 0.0239, 0.25, 0.1727], ["Ir", "4c", 0.1609, 0.25, 0.5604], ["Si", "4c", 0.2807, 0.25, 0.8717]], "relaxed_in": "r²SCAN", "starting_structure": "a calculated one from the Materials Project"}, "ground_state": {"method": "r²SCAN", "program": "our DFT code", "energy_above_hull_meV_per_atom": 0, "magnetic_order": "antiferromagnetic"}, "notes_on_the_results": {"notes": ["The remaining notes are on the crystal's structure and ground state.", "In its magnetic order, a distortion shifts atoms by up to 0.01 Å, which is averaged out in the structure that is given."]}, "run_times": {"this_property": ["Our DFT code, r²SCAN single point with Bader charges (24 atoms, 264 k-points, spin-polarised): 2.0 min on 16 vCPUs (AMD EPYC)."]}}